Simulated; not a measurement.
{"formula": "V5Cu", "space_group": "Cmmm", "property": "Bader charges", "method": {"name": "r²SCAN, with Bader's analysis of the density", "program": "our DFT code", "known_error": "In our tests on over 100 crystals, our DFT code's and VASP's mean charges of an element differed by 0.01 e in the median, and by about 0.3 e at most, in perchlorates, where our DFT code's match a calculation with all the electrons."}, "notes": ["Sites are numbered by element in the order of the structure's list, and are given only where an element's atoms differ by 0.05 e or more.", "A Bader charge is not an oxidation state: in a salt it's usually smaller, and in an alloy it also counts how the atoms share the space.", "Our own script averages the atoms' charges, and gives any maximum of the density on a bond between two like atoms of a non-metal or metalloid to those atoms.", "Electrons between the atoms, as in an electride, count as an atom's unless the density has a maximum there.", "The remaining notes are on the crystal's structure and ground state.", "r²SCAN can give a metal moments that are too large, or that the real one lacks, and can choose the wrong order."], "structure": {"cell": {"a": 4.232, "b": 12.284, "c": 3.048}, "sites": [["V", "2a", 0, 0, 0], ["V", "4i", 0, 0.3283, 0], ["V", "4j", 0, 0.1635, 0.5], ["Cu", "2c", 0.5, 0, 0.5]], "relaxed_in": "r²SCAN", "starting_structure": "a calculated one from the Alexandria database"}, "values": {"mean_charges_e": {"V": 0.21, "Cu": -1.03}, "charges_of_unlike_sites_e": {"V1": 0.37, "V2": 0.25, "V3": 0.08}, "mean_basin_volumes_Å3": {"V": 12.7, "Cu": 15.5}}, "ground_state": {"method": "r²SCAN", "program": "our DFT code", "energy_above_hull_meV_per_atom": 42, "magnetic_order": "antiferromagnetic"}, "run_times": {"this_property": ["Our DFT code, r²SCAN single point with Bader charges (12 atoms, 512 k-points, spin-polarised): 67 s on 16 vCPUs (AMD EPYC)."]}}